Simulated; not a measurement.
{"formula": "C9H5N", "space_group": "P-1", "property": "effective masses", "method": {"name": "r²SCAN+rVV10 without spin–orbit coupling or phonons, as the bare bands' conductivity masses, averaged over each edge's carriers at 300 K", "program": "The DFT code and BoltzTraP2 26.3.1"}, "notes": ["A carrier's mass is the harmonic mean over directions.", "The distance to the next band is the least at one k-point, among the states within 0.1 eV of the edge.", "Coordinates of k are in the reciprocal axes of the conventional cell.", "The remaining notes are on the crystal's structure and ground state.", "In a crystal of molecules, the gap in r²SCAN+rVV10 was typically 35 to 45% narrower than by G₀W₀ in our tests."], "caution": "Some of these results are doubtful; see the notes after them.", "structure": {"cell": {"a": 3.731, "b": 8.783, "c": 10.18, "alpha": 104.53, "beta": 93.53, "gamma": 92.66}, "sites": [["C", "2i", 0.0221, 0.3953, 0.193], ["C", "2i", 0.058, 0.1409, 0.2995], ["C", "2i", 0.0778, 0.6029, 0.6779], ["C", "2i", 0.1492, 0.2568, 0.1136], ["C", "2i", 0.1661, 0.1264, 0.1694], ["C", "2i", 0.2596, 0.2495, 0.9823], ["C", "2i", 0.3575, 0.2424, 0.8691], ["C", "2i", 0.4263, 0.7665, 0.3668], ["C", "2i", 0.4683, 0.2361, 0.7442], ["H", "2i", -0.004, 0.501, 0.8456], ["H", "2i", 0.0688, 0.0415, 0.3448], ["H", "2i", 0.1751, 0.4965, 0.6144], ["H", "2i", 0.2645, 0.017, 0.1127], ["H", "2i", 0.3165, 0.7598, 0.4615], ["N", "2i", 0.0619, 0.727, 0.6244]], "relaxed_in": "r²SCAN+rVV10", "starting_structure": "a measured one from the Crystallography Open Database"}, "values": {"electron_mass_mₑ": 2.7, "electron_masses_by_direction_mₑ": {"at 10° from [10−1]": 1.5, "at 31° from the normal to the bc plane": 3.3, "at 11° from b": 6.7}, "electron_density_of_states_mass_mₑ": 3.7, "effective_density_of_conduction_states_at_300_K_per_cm3": 1.8e+20, "conduction_bottom_at": "zone-boundary point k = (0, 0.5, 0)", "distance_to_the_next_conduction_band_eV": 0.06, "hole_mass_mₑ": 4.9, "hole_masses_by_direction_mₑ": {"at 13° from c": 2.4, "at 37° from [111]": 8.1, "at 17° from [1−10]": 14}, "hole_density_of_states_mass_mₑ": 6.9, "effective_density_of_valence_states_at_300_K_per_cm3": 4.5e+20, "valence_top_at": "near k = (0.12, 0.43, −0.45)", "distance_to_the_next_valence_band_eV": 0.02}, "ground_state": {"method": "r²SCAN+rVV10", "program": "dft", "energy_above_hull_meV_per_atom": 469, "magnetic_order": "none"}, "notes_on_the_results": {"on_the_method": {"known_error": "We have no test on crystals of molecules or on bands as narrow as its holes', whose masses depend strongly on the functional, and whose real carriers often hop as small polarons."}}, "run_times": {"this_property": ["r²SCAN+rVV10 single point with band energies, 6 runs (30 atoms, 36 k-points): from 6 s (bands at 1 k-point) to 29 s (bands at 320 k-points) on 16 vCPUs (Intel Xeon), summing to 1.9 min.", "BoltzTraP2, band interpolation and Boltzmann transport (30 atoms, 6 bands, 617 irreducible k-points): 7 s on 4 vCPUs (Intel Xeon).", "Together these used 31 vCPU-minutes."]}}